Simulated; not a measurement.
{"formula": "EuThF6", "space_group": "Cmme", "property": "magnetic ground state among collinear orders", "method": {"name": "r²SCAN", "program": "dft", "known_error": "On compounds whose moments are Eu's in our tests, it told rightly whether a magnet has a net moment or is an antiferromagnet in 40 of 65, gave a net moment to 25 of the 51 antiferromagnets, and gave moments to all 6 that have no magnetic order. Its competing phases and elements may have used any of our builds. Put on one zero, their energies agreed within 0.13 meV per atom in nine of ten, but about one magnetic run in fifty ended in another state."}, "notes": ["The moments are spins alone, and a site's is that within a sphere whose radius is about 0.4 of its atom's shortest bond.", "The values with spin–orbit coupling rest on a further run, with no atom moved and the spins started along c. All the others leave it out.", "r²SCAN can make the volume of a compound of divalent Eu 5% too small.", "r²SCAN puts europium's filled 4f states too high, so the real gap may be much wider than r²SCAN's.", "With spin–orbit coupling a gap in r²SCAN is usually too narrow, so it needn't be nearer the real one than the gap without."], "caution": "Some of these results are doubtful; see the notes after them.", "values": {"magnetic_order": "ferromagnetic", "kind_of_order_is_decided_in_this_method": false, "net_moment_μB_per_formula_unit": 7.0, "magnetisation_T": 0.62, "site_moments_μB": {"Eu": 6.77}, "with_spin_orbit": {"sizes_of_spin_moments_μB": {"Eu": 6.74}, "net_spin_moment_μB_per_formula_unit": 6.98}, "without_it_on_the_same_k_points": {"sizes_of_spin_moments_μB": {"Eu": 6.77}, "net_spin_moment_μB_per_formula_unit": 7.0}, "list_of_orders": [{"order": "parallel spins", "energy_meV_per_magnetic_atom": 0}, {"order": "spins opposed in none of the Eu–Eu pairs at 4.09 Å, none at 5.60 Å and all at 5.73 Å", "energy_meV_per_magnetic_atom": 0.1}, {"order": "spins opposed in none of the Eu–Eu pairs at 4.09 Å, all at 5.60 Å and none at 5.73 Å", "energy_meV_per_magnetic_atom": 0.1}, {"order": "spins opposed in none of the Eu–Eu pairs at 4.09 Å, all at 5.60 Å and all at 5.73 Å", "energy_meV_per_magnetic_atom": 0.1}, {"order": "spins opposed in all of the Eu–Eu pairs at 4.09 Å, none at 5.60 Å and none at 5.73 Å", "energy_meV_per_magnetic_atom": 0.8}]}, "structure": {"cell": {"a": 8.152, "b": 11.442, "c": 5.601}, "sites": [["Eu", "4g", 0, 0.25, 0.4689], ["Th", "4a", 0.25, 0, 0], ["F", "8m", 0, 0.0867, 0.1591], ["F", "16o", 0.1823, 0.1326, 0.7205]], "relaxed_in": "r²SCAN", "starting_structure": "a calculated one, made by putting other elements into a structure from the Materials Project or the Crystallography Open Database and relaxing it with the learned potential PET-OMat"}, "ground_state": {"method": "r²SCAN", "program": "dft", "energy_above_hull_meV_per_atom": 13}, "notes_on_the_results": {"notes": ["By their coarse meshes of k-points, the list's energies can be several meV off.", "The lowest orders that were compared lie within 1 meV per magnetic atom of each other, so in this method the crystal would order only below about 10 K, if at all, unless other pairs of spins couple more strongly.", "The magnetic order is undecided, since the lowest states are too close to rank with confidence. One of them has opposed spins and no net moment, and the values are for another.", "This is the lowest state found from ten collinear starts. The list's distances and energies, per Eu, are from rougher runs with fewer k-points, on the structure relaxed from parallel spins. With the full k-points, and relaxed only where that promised a gain, the best other state lies 0.1 meV per Eu higher. The list leaves out further states, from +0.4 up."]}}